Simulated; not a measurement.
{"formula": "ScHf3Cu2", "space_group": "P4mm", "property": "magnetic ground state among collinear orders", "method": {"name": "r²SCAN", "program": "dft", "known_error": "On metals with no moment on V to Ni or in an f shell in our tests, it told rightly whether a magnet has a net moment or is an antiferromagnet in 4 of 7, gave moments to 7 of 18 that have no magnetic order, and made weak magnets' moments several times too large. Its competing phases and elements may have used any of our builds. Put on one zero, their energies agreed within 0.13 meV per atom in nine of ten, but about one magnetic run in fifty ended in another state."}, "notes": ["The moments are spins alone, and a site's is that within a sphere whose radius is about 0.4 of its atom's shortest bond.", "A label such as Hf3 counts that element's sites, in the structure's order.", "The values leave out spin–orbit coupling."], "caution": "Some of these results are doubtful; see the notes after them.", "values": {"magnetic_order": "ferromagnetic", "kind_of_order_is_decided_in_this_method": false, "net_moment_μB_per_formula_unit": 0.27, "magnetisation_T": 0.028, "site_moments_μB": {"Sc": 0.06, "Hf3": 0.08}, "spin_polarisation_at_fermi_level_percent": -23, "list_of_orders": [{"order": "parallel spins", "energy_meV_per_magnetic_atom": -3.0}, {"order": "no moments", "energy_meV_per_magnetic_atom": 0}]}, "structure": {"cell": {"a": 3.155, "c": 11.265}, "sites": [["Sc", "1a", 0, 0, 0], ["Hf", "1a", 0, 0, 0.3104], ["Hf", "1b", 0.5, 0.5, 0.495], ["Hf", "1b", 0.5, 0.5, 0.8021], ["Cu", "1a", 0, 0, 0.6493], ["Cu", "1b", 0.5, 0.5, 0.1593]], "relaxed_in": "r²SCAN", "starting_structure": "a calculated one from the Open Quantum Materials Database"}, "ground_state": {"method": "r²SCAN", "program": "dft", "energy_above_hull_meV_per_atom": 54}, "notes_on_the_results": {"notes": ["By their coarse meshes of k-points, the list's energies can be several meV off.", "The polarisation is averaged over about 0.1 eV, and is negative since it favours the minority spin.", "The magnetic order is undecided, since the lowest states are too close to rank with confidence. The values are for one of them. DFT often gives a metal weak moments that the real one lacks, so this one's may not be real.", "No state is clearly lower than this one, of those found from seven collinear starts. The list's distances and energies, per magnetic atom, are from rougher runs with fewer k-points, on the structure relaxed from parallel spins. With the full k-points, and relaxed only where that promised a gain, the best other state lies 0.8 meV per magnetic atom higher. One rougher run, whose opposed spins are slight within the atomic spheres, ended 0.7 meV per magnetic atom above parallel spins, and isn't counted among the other states. The atoms that count as magnetic here are all of the Sc and 1/3 of the Hf.", "Its states at the Fermi level have no value with spin–orbit coupling, since the ground state and the further runs with it and without it don't all have the same net moment, which may or may not be the coupling's doing."]}}